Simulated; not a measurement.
{"formula": "CrFe11Si4", "space_group": "R-3m", "property": "magnetic moments under pressure", "method": {"name": "r²SCAN, from cells of slightly less and more volume with the shape and atoms relaxed, at 0 K", "program": "dft", "known_error": "In our tests of r²SCAN on three strongly magnetic metals, the net moment's fall with pressure was within 12% of the measured one in two of them, but three times too small in YFe₂, and in 29 crystals whose d ln m/d ln V was 1 or more, another meta-GGA found no magnetic order in half, and typically differed by a factor of two in the rest."}, "notes": ["The remaining notes are on the crystal's structure and ground state.", "r²SCAN puts the magnetic metals Cr, Fe and Co too low in energy beside many of their compounds, so one that has been made can seem unstable, most of all where that element is among its competing phases.", "r²SCAN can give a metal moments that are too large, or that the real one lacks, and can choose the wrong order."], "values": {"log_moment_slope_with_log_volume": 1.39, "hydrostatic_bulk_modulus_GPa": 184}, "structure": {"cell": {"a": 3.983, "c": 38.78}, "sites": [["Cr", "3a", 0, 0, 0], ["Fe", "3b", 0, 0, 0.5], ["Fe", "6c", 0, 0, 0.0615], ["Fe", "6c", 0, 0, 0.1877], ["Fe", "6c", 0, 0, 0.25], ["Fe", "6c", 0, 0, 0.3139], ["Fe", "6c", 0, 0, 0.4373], ["Si", "6c", 0, 0, 0.1249], ["Si", "6c", 0, 0, 0.3752]], "relaxed_in": "r²SCAN", "starting_structure": "a calculated one from the Materials Project"}, "ground_state": {"method": "r²SCAN", "program": "dft", "energy_above_hull_meV_per_atom": 44, "magnetic_order": "antiferromagnetic"}, "notes_on_the_results": {"notes": ["With 2% less and more volume (steps of 0.02 in ln V), and the shape and atoms relaxed, in the same magnetic order, the pressure changes by +3.89 and −3.48 GPa, which is a bulk modulus of 184 GPa. Each 1% of volume changes a by 0.35% and c by 0.31%.", "The integral of the spin density's size, which is 1.67 μB per atom, changes by −2.77% when squeezed and by +2.77% when stretched, so d ln m/d ln V is 1.39."]}, "run_times": {"this_property": ["r²SCAN relaxation in a fixed cell, 5 runs (32 atoms, 361 k-points, spin-polarised): from 2.3 min (3 steps) to 3.8 min (4 steps) on 16 vCPUs (Intel Xeon), summing to 14 min."]}}